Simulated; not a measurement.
{"formula": "SrSeO3", "space_group": "Pnma", "property": "Seebeck coefficient against doping and temperature", "of": {"carriers": "electrons"}, "method": {"name": "Boltzmann equation at a constant relaxation time, on r²SCAN's bands with spin–orbit coupling", "program": "The DFT code and BoltzTraP2 26.3.1", "known_error": "In our only tests with gaps over 1 eV in r²SCAN, on three oxides and TiCoSb, whose gaps reach 2.2 eV, it fell short of all 14 measured coefficients, typically by a third. Our checks add no k-points between the lines that a note describes, so a value can occasionally be off by several times what they show, above all where many bands cross near an edge, as in a supercell."}, "notes": ["Each mass is that of one parabolic band with as many electrons and the same conductivity or Seebeck coefficient.", "The values without an axis are for grains of all orientations side by side.", "While one sign of carrier conducts, the coefficient depends on how the relaxation time changes with energy, and not on its length. The second set of values has scattering in proportion to the density of states, which in doped crystals missed measurements by more, nearly always falling short, and sometimes had the wrong sign.", "Doping only moves the Fermi level in the static crystal's bands, which is crude at 10²¹ per cm³. Phonon drag and polarons are left out, and whether the crystal can be so doped or so heated isn't calculated.", "The remaining notes are on the crystal's structure and ground state.", "The gap in r²SCAN is typically 20 to 30% too narrow, by our tests."], "caution": "Some of these results are doubtful; see the notes after them.", "structure": {"cell": {"a": 12.519, "b": 5.475, "c": 4.467}, "sites": [["Sr", "4c", 0.1498, 0.25, 0.0279], ["Se", "4c", 0.421, 0.25, 0.9983], ["O", "4c", 0.4452, 0.25, 0.6241], ["O", "8d", 0.1647, 0.5103, 0.5331]], "relaxed_in": "r²SCAN", "starting_structure": "a calculated one from the Materials Project"}, "values": {"net_doping_per_cm3": [1e+18, 1e+19, 1e+20, 1e+21], "seebeck_coefficient_microvolt_per_K": {"300 K": [-718, -519, -321, -123], "600 K": [-767, -569, -370, -169], "900 K": [-793, -595, -396, -195]}, "seebeck_coefficient_with_scattering_by_density_of_states_microvolt_per_K": {"300 K": [-725, -527, -330, -139], "600 K": [-777, -579, -380, -177], "900 K": [-800, -601, -402, -200]}, "seebeck_coefficient_by_axis_microvolt_per_K": {"a": {"300 K": [null, null, null, null], "600 K": [null, null, null, null], "900 K": [null, null, null, null]}, "b": {"300 K": [-716, -518, -320, -130], "600 K": [-778, -580, -381, -183], "900 K": [-810, -612, -413, -214]}, "c": {"300 K": [-722, -523, -324, -121], "600 K": [-763, -564, -365, -162], "900 K": [-783, -585, -386, -183]}}, "conductivity_over_relaxation_time_1e18_per_ohm_m_s": {"300 K": [0.0097, 0.097, 0.97, 9.4], "600 K": [0.0093, 0.093, 0.93, 9.1], "900 K": [0.0089, 0.089, 0.89, 8.8]}, "conductivity_over_relaxation_time_by_axis_1e18_per_ohm_m_s": {"a": {"300 K": [null, null, null, null], "600 K": [null, null, null, null], "900 K": [null, null, null, null]}, "b": {"300 K": [0.01, 0.1, 0.99, 9.5], "600 K": [0.01, 0.1, 1.0, 10], "900 K": [0.01, 0.1, 1.0, 10]}, "c": {"300 K": [0.016, 0.16, 1.6, 16], "600 K": [0.015, 0.15, 1.5, 15], "900 K": [0.014, 0.14, 1.4, 13]}}, "fermi_level_above_the_conduction_band_bottom_eV": {"300 K": [-0.16, -0.1, -0.04, 0.04], "600 K": [-0.36, -0.24, -0.12, 0.02], "900 K": [-0.57, -0.39, -0.21, -0.01]}, "conductivity_mass_in_electron_masses": {"300 K": [2.9, 2.9, 2.9, 3.0], "600 K": [3.0, 3.0, 3.0, 3.1], "900 K": [3.1, 3.1, 3.2, 3.2]}, "seebeck_mass_in_electron_masses": {"300 K": [5.7, 5.7, 5.6, 4.7], "600 K": [4.2, 4.2, 4.1, 3.6], "900 K": [3.4, 3.4, 3.4, 3.1]}, "highest_power_factor_over_relaxation_time_1e10_W_per_m_K2_s": {"300 K": 16, "600 K": 26, "900 K": 33}, "doping_at_that_power_factor_per_cm3": {"300 K": 5e+20, "600 K": 9e+20, "900 K": 1e+21}, "seebeck_coefficient_at_that_power_factor_microvolt_per_K": {"300 K": -176, "600 K": -179, "900 K": -195}, "gap_of_these_bands_eV": 4.4}, "ground_state": {"method": "r²SCAN", "program": "dft", "energy_above_hull_meV_per_atom": 0, "magnetic_order": "none"}, "notes_on_the_results": {"notes": ["The bands have a gap of 4.40 eV, against a gap of 4.40 eV without spin–orbit coupling.", "The sums count the calculated bands' states within 1.2 eV of the band edges, with BoltzTraP2's limit on the Fermi function's argument (fd._FD_XMAX) set to 60. For the second set, our script finds the mean squared velocity at each energy in bins of 0.005 meV, on up to eight randomly shifted k-meshes.", "BoltzTraP2 interpolated the bands from 603 k-points that symmetry leaves distinct, and misses further points near the edges by about 1 meV. The crystal's lattice planes lie up to 12.5 Å apart, so each k-point near a band edge was put on a line of 16 across the zone, at right angles to those planes. As a check, the sums were repeated with lines of half as many, and with a Fourier series that is smoother from one line to the next, each time with other random shifts. That changes the given tables of Seebeck coefficients and conductivities by 2% or less, with a coefficient's size taken as at least 86 μV/K and at most 500. Any that it changes by over 5%, or doesn't give, is null, as is an axis's coefficient wherever its conductivity is. So is any mass or power factor that rests on one, or itself changes by over 10%, or whose best doping isn't settled.", "The highest power factor is sought among the dopings of 10¹⁷ to 10²¹ per cm³ that give the coefficient the carriers' own sign, and leave the Fermi level within 0.5 eV of the gap. At 900 K it is still rising at one of those limits."]}, "run_times": {"this_property": ["r²SCAN+SOC single point with band energies, 3 runs (20 atoms, 40 k-points): from 21 s (bands at 33 k-points) to 65 s (bands at 108 k-points) on 16 vCPUs (AMD EPYC), summing to 1.9 min.", "r²SCAN+SOC single point with band energies, 3 runs (20 atoms, 40 k-points, bands at 159 k-points): 69 s to 6.7 min each on 16 vCPUs (Intel Xeon), summing to 12 min.", "BoltzTraP2, band interpolation and Boltzmann transport, 3 runs (20 atoms, 20 bands): from 52 s (328 irreducible k-points) to 67 s (603 irreducible k-points) on 4 vCPUs (AMD EPYC), summing to 3.0 min.", "Together these used 3.9 vCPU-hours."]}}